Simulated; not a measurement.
{"formula": "Hf3SnO8", "space_group": "P2", "property": "point defect", "of": {"defect": "Cl on O's site", "site": ["O", "2e", 0.231, 0.9239, 0.329]}, "method": {"name": "HSE06 supercell at one k-point, with the atoms held where r²SCAN left them after a search in PBEsol, and corrected for its size", "program": "VASP 6.6.1, with our DFT code for the band gap and the permittivities, and pydefect 0.10.1 for the correction", "known_error": "Twenty donors' levels were 0.13 eV from measured ones on average, but the eight deeper than 0.1 eV were 0.3 off and the worst 1.2."}, "notes": ["VASP then ran HSE06 on four of the defect's structures and on the perfect cell, with the atoms held. Those are the states that were stable in r²SCAN or might become so, and the hybrid hasn't tested any other charge. The valence-band top is the perfect cell's highest level, moved by r²SCAN's step from its k-point to the true top, and the gap of 5.5 eV is HSE06's by our DFT code. These values leave out spin–orbit coupling, which hardly changes the ground state's gap.", "Only the nearest neighbours are listed, so longer bonds may be left out.", "The remaining notes are on the crystal's structure and ground state.", "The gap in r²SCAN is typically 20 to 30% too narrow, by our tests."], "caution": "Some of these results are doubtful; see the notes after them.", "values": {"host_band_gap_eV": 5.51, "stable_charges": null, "transition_levels": [{"charges": "+1/-1", "above_valence_band_eV": null, "below_conduction_band_eV": null}]}, "structure": {"cell": {"a": 4.882, "b": 5.728, "c": 5.217, "beta": 90.51}, "sites": [["Hf", "1a", 0, 0, 0], ["Hf", "1b", 0, 0.6424, 0.5], ["Hf", "1c", 0.5, 0.4998, 0], ["Sn", "1d", 0.5, 0.1474, 0.5], ["O", "2e", 0.2208, 0.7115, 0.83], ["O", "2e", 0.231, 0.9239, 0.329], ["O", "2e", 0.2729, 0.4225, 0.3251], ["O", "2e", 0.2752, 0.2105, 0.8249]], "relaxed_in": "r²SCAN", "starting_structure": "a calculated one from the Materials Project"}, "ground_state": {"method": "r²SCAN", "program": "our DFT code", "energy_above_hull_meV_per_atom": 34, "magnetic_order": "none"}, "notes_on_the_results": {"notes": ["Charges from +1 to −1 were calculated, in a supercell of 96 atoms whose images lie 11.3 Å apart. There, at one mean-value k-point, away from Γ, VASP relaxed 13 defect structures with PBEsol, and then, with r²SCAN, the best at each charge that the defect held. A relaxation stops, often at its first step in the second functional, once it is predicted to gain under 4 meV more in the first or 8 meV in the second, and that gain is counted. One that runs out of steps may have up to 50 meV left. The size correction (after Kumagai and Oba) uses a static permittivity of 17 to 21 by axis. Of three sites it is on the one that is lowest at a charge of +1, by 0.14 and 0.28 eV in PBEsol. Its other charges were started only there, and on another site its levels may differ. Of the four sites that O has, only three were calculated.", "The study in r²SCAN has these doubts. At a charge of −1, but for the move of the conduction-band bottom to HSE06's, electrons are bound hardly more deeply than in the perfect crystal, if at all, and may lie on the host. So that charge isn't counted. Whether a charge more negative than +1 is stable isn't known, since that turns on an energy that this method can't give. The hybrid ran only on its structures, so a level beside a charge of −1 isn't settled here either.", "As the Fermi level rises through the gap, the defect's charge seems to go from +1 to −1. (+1/−1) isn't settled, and came out 4.65 eV above the valence-band top and 0.85 eV below the conduction-band bottom. It takes more than one electron at once (negative U), and there the charge 0 lies 0.42 eV higher.", "Counting from the valence-band top, the study from r²SCAN's energies, in the same gap, has (+1/−1) at 4.65 eV. Not all of that study's levels are settled.", "At a charge of +1, it has 1 Sn at 2.37 Å, 3 Hf at 2.50 to 3.01 Å and 4 O at 2.80 Å, where O had 1 Sn at 2.03 Å, 2 Hf at 2.09 to 2.16 Å and 3 O at 2.65 to 2.88 Å, and lies 0.4 Å off the site. At a charge of −1, it has 1 Sn at 2.40 Å, 3 Hf at 2.50 to 3.04 Å and 5 O at 2.80 to 2.91 Å, where O had 1 Sn at 2.03 Å, 2 Hf at 2.09 to 2.16 Å and 4 O at 2.65 to 2.88 Å, and lies 0.3 Å off the site.", "HSE06 often makes so wide a gap too narrow, by a few tenths of an eV or, in the widest, by over 2 eV, so levels may lie further from one edge or both than is given, and one just inside the true gap may be missed."]}, "run_times": {"this_property": ["Our DFT code, r²SCAN single point (12 atoms, 72 k-points): 16 s on 4 vCPUs (Intel Xeon Platinum 8488C).", "Our DFT code, HSE06 single point with band energies (12 atoms, 36 k-points, bands at 2 k-points): 48 s on 16 vCPUs (AMD EPYC).", "Our DFT code, r²SCAN single point with band energies (12 atoms, 128 k-points, bands at 4 k-points): 18 s on 4 vCPUs (Intel Xeon 6975P-C).", "Our DFT code, r²SCAN DFPT Γ-point phonons, permittivity and Born charges with their ground state (12 atoms, 72 k-points, further k-points of its own for the field's response): 28 s on 16 vCPUs (AMD EPYC).", "pydefect, finite-size charge corrections, 18 runs: 2 s each on 4 vCPUs, summing to 36 s.", "Its runs, timed or not, include those on the perfect crystal, and the semilocal search for the defect's structures."]}}